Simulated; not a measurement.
{"material": "TiAl on GaSb(110)", "family": "semiconductors under one contact", "design": {"semiconductor": "GaSb", "face": "(110)", "contact": "TiAl"}, "name": "TiAl on GaSb(110)", "semiconductor": "GaSb", "semiconductor_face": "(110)", "contact": "TiAl", "contact_structure": "L1₀", "contact_space_group": "P4/mmm", "spin": "none, so any magnetic order is left out", "terminating_element": null, "segregated_element": null, "method": "Periodic cells of alternating semiconductor and contact, each with two interfaces and its own orientation of the contact, which takes the strain. The learned potential PET-MAD chose each cell's endings and arrangement. Our DFT code then relaxed all but the semiconductor's middle in r²SCAN (PAW, 480 eV). A barrier joins r²SCAN's Fermi level to the bulk's HSE06 band edges through the electrostatic potential in that middle, with spin–orbit coupling in the valence edge. It and the interface energy are means of the cell's two interfaces. The interface energy is against the bulk semiconductor and the strained contact, whose strain energy is the learned potential's, at the chemical potentials given, which are in the middle of any range that is left free, and against the pure element for any added atoms. That with no reservoir has each cell at the potentials that favour it least, of those that the two crystals allow. A relaxation has settled once its forces are under 0.12 eV/Å and the next step promises under 0.03 eV, or once they are under 0.35 eV/Å and two steps have gained under 0.03 eV.", "check_against_measurements": {"summary": "The calculated electron barriers were compared with 84 published values, for cleanly laid metals and a few silicides on 16 semiconductors, and their difference between two semiconductors under one contact was 0.42 eV off (root mean square), or 0.38 eV without two partly finished cases. Diamond, SiC, GaN and ZnO were then set aside, as their barriers had been 0.6 to 1.2 eV off in separate checks of changing the contact, and on the other eleven it was 0.30 eV off, against 0.58 eV for predicting none, with barriers that were 0.16 eV too low on average, and nearly 0.4 eV on ZnS, ZnTe and CdTe. The difference between two contacts on one III–V crystal was worse than predicting none, and so was that between two nitrides or other such compounds on Si or Ge. On Ge, counting a later comparison, six of the seven contacts that were calculated under 0.35 eV measure 0.49 to 0.60. The ordered alloys, InAs, GaSb, AlSb, AlP, BP, BAs, BeTe, CdSe, the polar faces of CdS, compound contacts on any of these but Si and Ge, hole barriers, interface energies and the effect of changing the face are unchecked.", "properties": {"electron barrier": {"bar": "missed, with an error in a change of 0.42 eV, against a bar of 0.40 and 1.50 for predicting no change, once two partly finished cases are counted", "least_change_taken_as_resolved": "0.45 eV"}}, "failed": {"a barrier's change between two contacts on one III–V crystal": "an error in a change of 0.22 eV, against a bar of 0.40 and 0.17 for predicting no change", "a barrier's change between two nitrides or other such compounds on Si or Ge": "an error in a change of 0.36 eV, against a bar of 0.40 and 0.26 for predicting no change"}}, "notes": ["every interface is clean and at 0 K; the search lets the outer 3 to 4 Å of each crystal mix, which for a reactive metal can take up most or all of the contact, as that may be only 11 Å thick", "the search is short and can miss the lowest arrangement, and the barriers have no image lowering or band bending", "the k-mesh is shifted to leave out the zone's centre, so states at a band's very edge aren't sampled; a negative barrier means that the Fermi level lies in the band, and its size is rough", "VASP supplied the band edges' small steps from the k-mesh to the true extrema, and the spin–orbit shift"], "caution": "Some of these results are doubtful; see the notes after them.", "electron_barrier_eV": 0.32, "hole_barrier_eV": 0.22, "hse06_band_gap_eV": 0.54, "interface_energy_J_per_m2": 0.69, "interface_energy_with_no_reservoir_J_per_m2": 1.07, "values_are": "means over the cells", "cells_without_a_result": 0, "barrier_standard_error_eV": 0.07, "barrier_standard_error_is": "from the 0.14 eV by which such a contact's cells usually scatter", "chemical_potentials_against_the_elements_eV": {"Ga": -0.23, "Sb": -0.23, "Ti": -0.45, "Al": -0.45}, "cells": [{"contact_face": "(110)", "contact_strains_percent": [2.9, 0.6], "area_angstrom2": 106.4, "formula": "Al36Ga51Sb53Ti45", "electron_barrier_eV": 0.4, "hole_barrier_eV": 0.14, "interface_energy_J_per_m2": 0.65, "rough_electron_barriers_at_the_semiconductors_upper_and_lower_faces_from_the_field_in_its_middle_eV": [0.53, 0.26], "k_mesh": [4, 2, 1], "largest_force_eV_per_angstrom": 0.083, "relaxation_settled": true, "thickest_mixed_layer_angstrom": 0.0, "contact_atoms": 81, "contact_atoms_over_3.6_angstrom_from_the_semiconductors": 45, "structure_from_the_learned_potential": {"lattice_angstrom": [[8.672, 0.0, 0.0], [0.0, 12.264, 0.0], [-1.587, 4.98, 40.196]], "species": ["Ti", "Ti", "Ti", "Ti", "Ti", "Ti", "Ti", "Ti", "Ti", "Al", "Al", "Al", "Al", "Al", "Al", "Al", "Al", "Al", "Ti", "Ti", "Ti", "Ti", "Ti", "Ti", "Ti", "Ti", "Ti", "Ga", "Ga", "Ga", "Ga", "Sb", "Sb", "Sb", "Sb", "Sb", "Sb", "Ga", "Sb", "Sb", "Sb", "Ga", "Ga", "Ga", "Sb", "Ga", "Ga", "Sb", "Sb", "Ga", "Sb", "Ga", "Sb", "Sb", "Sb", "Sb", "Ga", "Ga", "Ga", "Ga", "Sb", "Sb", "Sb", "Sb", "Ga", "Ga", "Ga", "Ga", "Sb", "Sb", "Sb", "Sb", "Ga", "Ga", "Ga", "Ga", "Sb", "Sb", "Sb", "Sb", "Ga", "Ga", "Ga", "Ga", "Sb", "Sb", "Sb", "Sb", "Ga", "Ga", "Ga", "Ga", "Sb", "Sb", "Sb", "Sb", "Ga", "Ga", "Ga", "Ga", "Sb", "Ga", "Ga", "Sb", "Sb", "Ga", "Sb", "Ga", "Ga", "Sb", "Ga", "Sb", "Ga", "Sb", "Ga", "Sb", "Ga", "Ga", "Sb", "Sb", "Ga", "Sb", "Sb", "Sb", "Sb", "Sb", "Sb", "Ga", "Ga", "Ga", "Ga", "Ti", "Ti", "Ti", "Ti", "Ti", "Ti", "Ti", "Ti", "Ti", "Al", "Al", "Al", "Al", "Al", "Al", "Al", "Al", "Al", "Ti", "Ti", "Ti", "Ti", "Ti", "Ti", "Ti", "Ti", "Ti", "Al", "Al", "Al", "Al", "Al", "Al", "Al", "Al", "Al", "Ti", "Ti", "Ti", "Ti", "Ti", "Ti", "Ti", "Ti", "Ti", "Al", "Al", "Al", "Al", "Al", "Al", "Al", "Al", "Al"], "cartesian_positions_angstrom": [[7.106, 4.955, -16.403], [2.291, 6.309, -16.393], [3.263, 3.584, -16.394], [8.084, 2.219, -16.377], [4.231, 0.861, -16.343], [1.334, 9.03, -16.311], [5.2, 10.402, -16.294], [6.141, 7.671, -16.318], [0.378, 11.76, -16.251], [5.682, 2.902, -15.058], [0.834, 4.262, -15.061], [4.69, 5.629, -15.02], [8.536, 7.012, -15.002], [3.73, 8.351, -14.978], [1.824, 1.53, -14.978], [6.668, 0.159, -14.953], [7.594, 9.716, -14.942], [2.788, 11.084, -14.934], [2.26, 6.288, -13.622], [7.082, 4.96, -13.609], [3.246, 3.605, -13.603], [4.255, 0.878, -13.571], [8.139, 2.203, -13.574], [1.339, 9.073, -13.488], [5.174, 10.349, -13.462], [6.098, 7.642, -13.44], [0.447, 11.722, -13.217], [0.834, 4.291, -12.419], [7.565, 9.628, -12.298], [4.622, 5.602, -12.284], [2.902, 11.145, -12.246], [5.701, 2.959, -12.177], [6.636, 0.135, -12.127], [8.559, 6.956, -12.143], [3.636, 8.233, -12.024], [1.921, 1.635, -11.961], [0.33, 10.722, -10.098], [6.535, 9.41, -9.897], [4.327, 10.92, -9.756], [8.637, 4.519, -9.75], [4.198, 4.76, -9.663], [2.431, 9.109, -9.662], [2.15, 3.026, -9.62], [6.337, 3.237, -9.562], [6.525, 7.753, -7.711], [0.002, 12.168, -7.7], [8.642, 6.128, -7.62], [6.522, 1.5, -7.599], [2.15, 7.625, -7.531], [4.333, 0.054, -7.524], [2.14, 1.473, -7.518], [4.358, 6.226, -7.506], [0.0, 10.731, -5.42], [0.0, 4.599, -5.42], [4.336, 10.731, -5.42], [4.336, 4.599, -5.42], [2.168, 3.066, -5.42], [2.168, 9.198, -5.42], [6.504, 3.066, -5.42], [6.504, 9.198, -5.42], [2.168, 1.533, -3.252], [2.168, 7.665, -3.252], [6.504, 1.533, -3.252], [6.504, 7.665, -3.252], [4.336, 6.132, -3.252], [4.336, 0.0, -3.252], [0.0, 6.132, -3.252], [0.0, 0.0, -3.252], [4.336, 4.599, -1.084], [4.336, 10.731, -1.084], [0.0, 4.599, -1.084], [0.0, 10.731, -1.084], [6.504, 9.198, -1.084], [6.504, 3.066, -1.084], [2.168, 9.198, -1.084], [2.168, 3.066, -1.084], [6.504, 7.665, 1.084], [6.504, 1.533, 1.084], [2.168, 7.665, 1.084], [2.168, 1.533, 1.084], [0.0, 0.0, 1.084], [0.0, 6.132, 1.084], [4.336, 0.0, 1.084], [4.336, 6.132, 1.084], [0.0, 10.731, 3.252], [0.0, 4.599, 3.252], [4.336, 10.731, 3.252], [4.336, 4.599, 3.252], [2.168, 3.066, 3.252], [2.168, 9.198, 3.252], [6.504, 3.066, 3.252], [6.504, 9.198, 3.252], [2.168, 1.533, 5.42], [2.168, 7.665, 5.42], [6.504, 1.533, 5.42], [6.504, 7.665, 5.42], [4.336, 6.132, 5.42], [4.336, 0.0, 5.42], [0.0, 6.132, 5.42], [0.0, 0.0, 5.42], [0.029, 10.677, 7.511], [6.481, 3.135, 7.543], [6.517, 9.194, 7.58], [0.016, 4.622, 7.596], [4.339, 10.728, 7.636], [2.195, 9.132, 7.652], [4.298, 4.655, 7.657], [2.147, 3.0, 7.654], [0.174, 6.381, 9.598], [6.529, 1.454, 9.6], [4.238, 6.43, 9.724], [1.965, 1.301, 9.809], [4.3, 0.045, 9.831], [6.59, 7.815, 9.834], [8.438, 11.856, 9.866], [2.178, 8.018, 10.03], [7.293, 10.039, 11.304], [6.492, 3.176, 11.531], [0.069, 4.596, 11.621], [4.35, 4.653, 11.711], [2.257, 3.0, 11.813], [5.026, 11.29, 12.366], [7.939, 9.337, 13.818], [2.145, 1.107, 13.9], [0.23, 6.35, 13.966], [4.08, 7.817, 13.999], [6.106, 2.418, 14.035], [3.066, 10.538, 14.129], [7.047, 12.003, 14.224], [5.049, 5.153, 14.27], [1.173, 3.738, 14.378], [4.584, 0.347, 15.328], [1.653, 8.55, 15.335], [0.74, 11.282, 15.334], [6.524, 7.2, 15.381], [5.536, 9.927, 15.378], [3.618, 3.1, 15.465], [2.606, 5.788, 15.496], [8.438, 1.713, 15.495], [7.445, 4.452, 15.532], [3.14, 10.607, 16.819], [4.081, 7.876, 16.839], [7.938, 9.243, 16.84], [2.178, 1.058, 16.877], [6.962, 11.953, 16.869], [5.034, 5.145, 16.924], [0.226, 6.521, 16.914], [6.006, 2.409, 16.945], [1.194, 3.776, 16.978], [0.721, 11.287, 18.182], [1.684, 8.569, 18.186], [6.487, 7.191, 18.214], [4.562, 0.383, 18.225], [5.53, 9.911, 18.205], [3.605, 3.106, 18.292], [2.644, 5.842, 18.278], [8.42, 1.737, 18.281], [7.446, 4.467, 18.306], [3.118, 10.61, 19.612], [7.942, 9.244, 19.607], [4.082, 7.883, 19.63], [2.159, 1.063, 19.657], [6.971, 11.964, 19.635], [1.191, 3.79, 19.702], [6.006, 2.422, 19.694], [0.227, 6.524, 19.658], [5.046, 5.154, 19.684], [4.562, 0.387, 21.046], [0.711, 11.289, 21.011], [5.527, 9.926, 21.002], [3.602, 3.114, 21.093], [8.419, 1.746, 21.075], [2.637, 5.836, 21.065], [7.456, 4.472, 21.096], [1.676, 8.564, 21.009], [6.495, 7.2, 21.024], [3.116, 10.615, 22.408], [7.934, 9.245, 22.392], [4.085, 7.885, 22.403], [2.157, 1.072, 22.452], [6.963, 11.977, 22.425], [1.186, 3.793, 22.489], [6.01, 2.433, 22.487], [0.224, 6.511, 22.447], [5.058, 5.152, 22.466]]}, "structure_relaxed_in_r2scan": {"lattice_angstrom": [[8.672, 0.0, 0.0], [0.0, 12.264, 0.0], [-1.589, 4.971, 40.151]], "species": ["Ti", "Ti", "Ti", "Ti", "Ti", "Ti", "Ti", "Ti", "Ti", "Al", "Al", "Al", "Al", "Al", "Al", "Al", "Al", "Al", "Ti", "Ti", "Ti", "Ti", "Ti", "Ti", "Ti", "Ti", "Ti", "Ga", "Ga", "Ga", "Ga", "Sb", "Sb", "Sb", "Sb", "Sb", "Sb", "Ga", "Sb", "Sb", "Sb", "Ga", "Ga", "Ga", "Sb", "Ga", "Ga", "Sb", "Sb", "Ga", "Sb", "Ga", "Sb", "Sb", "Sb", "Sb", "Ga", "Ga", "Ga", "Ga", "Sb", "Sb", "Sb", "Sb", "Ga", "Ga", "Ga", "Ga", "Sb", "Sb", "Sb", "Sb", "Ga", "Ga", "Ga", "Ga", "Sb", "Sb", "Sb", "Sb", "Ga", "Ga", "Ga", "Ga", "Sb", "Sb", "Sb", "Sb", "Ga", "Ga", "Ga", "Ga", "Sb", "Sb", "Sb", "Sb", "Ga", "Ga", "Ga", "Ga", "Sb", "Ga", "Ga", "Sb", "Sb", "Ga", "Sb", "Ga", "Ga", "Sb", "Ga", "Sb", "Ga", "Sb", "Ga", "Sb", "Ga", "Ga", "Sb", "Sb", "Ga", "Sb", "Sb", "Sb", "Sb", "Sb", "Sb", "Ga", "Ga", "Ga", "Ga", "Ti", "Ti", "Ti", "Ti", "Ti", "Ti", "Ti", "Ti", "Ti", "Al", "Al", "Al", "Al", "Al", "Al", "Al", "Al", "Al", "Ti", "Ti", "Ti", "Ti", "Ti", "Ti", "Ti", "Ti", "Ti", "Al", "Al", "Al", "Al", "Al", "Al", "Al", "Al", "Al", "Ti", "Ti", "Ti", "Ti", "Ti", "Ti", "Ti", "Ti", "Ti", "Al", "Al", "Al", "Al", "Al", "Al", "Al", "Al", "Al"], "cartesian_positions_angstrom": [[7.103, 4.965, -16.392], [2.296, 6.318, -16.397], [3.264, 3.598, -16.397], [8.087, 2.22, -16.371], [4.226, 0.872, -16.332], [1.335, 9.042, -16.31], [5.201, 10.407, -16.287], [6.145, 7.678, -16.318], [0.381, 11.763, -16.237], [5.684, 2.91, -15.065], [0.831, 4.267, -15.061], [4.691, 5.638, -15.01], [8.545, 7.03, -15.001], [3.736, 8.35, -14.99], [1.826, 1.542, -14.985], [6.67, 0.163, -14.954], [7.598, 9.721, -14.941], [2.797, 11.094, -14.934], [2.25, 6.272, -13.638], [7.092, 4.998, -13.605], [3.235, 3.62, -13.616], [4.271, 0.874, -13.567], [8.134, 2.207, -13.58], [1.336, 9.08, -13.495], [5.196, 10.35, -13.463], [6.114, 7.652, -13.441], [0.44, 11.72, -13.187], [0.841, 4.311, -12.413], [7.557, 9.628, -12.308], [4.636, 5.605, -12.276], [2.899, 11.127, -12.282], [5.702, 2.974, -12.21], [6.634, 0.141, -12.112], [8.576, 6.988, -12.135], [3.644, 8.24, -12.064], [1.908, 1.651, -11.991], [0.305, 10.764, -10.089], [6.532, 9.433, -9.883], [4.297, 10.907, -9.781], [8.674, 4.482, -9.746], [4.188, 4.78, -9.675], [2.379, 9.121, -9.636], [2.177, 3.005, -9.586], [6.343, 3.275, -9.545], [6.537, 7.755, -7.722], [-0.017, 12.167, -7.695], [8.644, 6.105, -7.625], [6.507, 1.504, -7.608], [2.142, 7.613, -7.524], [4.335, 0.027, -7.531], [2.15, 1.453, -7.501], [4.364, 6.229, -7.502], [0.0, 10.731, -5.42], [0.0, 4.599, -5.42], [4.336, 10.731, -5.42], [4.336, 4.599, -5.42], [2.168, 3.066, -5.42], [2.168, 9.198, -5.42], [6.504, 3.066, -5.42], [6.504, 9.198, -5.42], [2.168, 1.533, -3.252], [2.168, 7.665, -3.252], [6.504, 1.533, -3.252], [6.504, 7.665, -3.252], [4.336, 6.132, -3.252], [4.336, 0.0, -3.252], [0.0, 6.132, -3.252], [0.0, 0.0, -3.252], [4.336, 4.599, -1.084], [4.336, 10.731, -1.084], [0.0, 4.599, -1.084], [0.0, 10.731, -1.084], [6.504, 9.198, -1.084], [6.504, 3.066, -1.084], [2.168, 9.198, -1.084], [2.168, 3.066, -1.084], [6.504, 7.665, 1.084], [6.504, 1.533, 1.084], [2.168, 7.665, 1.084], [2.168, 1.533, 1.084], [0.0, 0.0, 1.084], [0.0, 6.132, 1.084], [4.336, 0.0, 1.084], [4.336, 6.132, 1.084], [0.0, 10.731, 3.252], [0.0, 4.599, 3.252], [4.336, 10.731, 3.252], [4.336, 4.599, 3.252], [2.168, 3.066, 3.252], [2.168, 9.198, 3.252], [6.504, 3.066, 3.252], [6.504, 9.198, 3.252], [2.168, 1.533, 5.42], [2.168, 7.665, 5.42], [6.504, 1.533, 5.42], [6.504, 7.665, 5.42], [4.336, 6.132, 5.42], [4.336, 0.0, 5.42], [0.0, 6.132, 5.42], [0.0, 0.0, 5.42], [0.031, 10.69, 7.523], [6.485, 3.125, 7.551], [6.518, 9.197, 7.578], [0.019, 4.612, 7.579], [4.335, 10.726, 7.641], [2.188, 9.142, 7.64], [4.301, 4.654, 7.668], [2.152, 3.004, 7.651], [0.174, 6.374, 9.57], [6.542, 1.434, 9.609], [4.24, 6.446, 9.723], [1.971, 1.31, 9.814], [4.306, 0.049, 9.847], [6.593, 7.809, 9.839], [8.471, 11.855, 9.904], [2.16, 8.033, 10.032], [7.315, 10.015, 11.341], [6.496, 3.179, 11.524], [0.065, 4.584, 11.567], [4.354, 4.67, 11.724], [2.255, 3.035, 11.82], [5.045, 11.28, 12.441], [7.94, 9.323, 13.906], [2.142, 1.112, 13.938], [0.243, 6.332, 13.936], [4.081, 7.812, 14.01], [6.101, 2.427, 14.064], [3.025, 10.504, 14.085], [7.078, 12.013, 14.233], [5.061, 5.167, 14.27], [1.179, 3.737, 14.414], [4.59, 0.342, 15.323], [1.669, 8.561, 15.348], [0.764, 11.281, 15.327], [6.523, 7.193, 15.381], [5.514, 9.927, 15.367], [3.618, 3.108, 15.476], [2.593, 5.796, 15.495], [8.432, 1.701, 15.511], [7.451, 4.47, 15.544], [3.148, 10.613, 16.807], [4.082, 7.874, 16.849], [7.938, 9.245, 16.861], [2.178, 1.062, 16.888], [6.959, 11.946, 16.869], [5.034, 5.148, 16.919], [0.234, 6.526, 16.92], [6.014, 2.408, 16.962], [1.198, 3.776, 16.994], [0.729, 11.292, 18.187], [1.687, 8.574, 18.191], [6.478, 7.186, 18.219], [4.553, 0.381, 18.222], [5.528, 9.911, 18.202], [3.616, 3.103, 18.29], [2.653, 5.842, 18.288], [8.42, 1.736, 18.292], [7.438, 4.468, 18.317], [3.122, 10.608, 19.6], [7.938, 9.246, 19.598], [4.084, 7.885, 19.622], [2.164, 1.062, 19.647], [6.969, 11.963, 19.622], [1.196, 3.79, 19.688], [6.006, 2.415, 19.682], [0.231, 6.523, 19.646], [5.051, 5.153, 19.673], [4.566, 0.389, 21.029], [0.709, 11.288, 20.993], [5.525, 9.928, 20.992], [3.602, 3.115, 21.07], [8.417, 1.745, 21.056], [2.641, 5.837, 21.05], [7.457, 4.469, 21.076], [1.676, 8.565, 20.99], [6.495, 7.197, 21.002], [3.119, 10.615, 22.385], [7.933, 9.244, 22.374], [4.086, 7.881, 22.38], [2.159, 1.071, 22.422], [6.964, 11.975, 22.4], [1.191, 3.792, 22.465], [6.01, 2.433, 22.463], [0.226, 6.508, 22.42], [5.062, 5.149, 22.442]]}}, {"contact_face": "(001)", "contact_strains_percent": [3.5, -2.4], "area_angstrom2": 79.8, "formula": "Al30Ga38Sb37Ti41", "electron_barrier_eV": 0.35, "hole_barrier_eV": 0.18, "interface_energy_J_per_m2": 0.64, "rough_electron_barriers_at_the_semiconductors_upper_and_lower_faces_from_the_field_in_its_middle_eV": [0.29, 0.42], "depth_of_the_deepest_atom_whose_bonding_differs_from_the_bulks_angstrom": 4.1, "k_mesh": [4, 2, 1], "largest_force_eV_per_angstrom": 0.103, "relaxation_settled": true, "thickest_mixed_layer_angstrom": 0.5, "contact_atoms": 71, "contact_atoms_over_3.6_angstrom_from_the_semiconductors": 50, "structure_from_the_learned_potential": {"lattice_angstrom": [[0.0, 6.132, 0.0], [-13.008, 0.0, 0.0], [6.134, 1.136, 40.321]], "species": ["Al", "Al", "Al", "Al", "Al", "Al", "Al", "Al", "Al", "Al", "Ti", "Ti", "Ti", "Ti", "Ti", "Ti", "Ti", "Ti", "Ti", "Ti", "Ga", "Ga", "Ga", "Ga", "Ga", "Sb", "Sb", "Sb", "Ti", "Ga", "Sb", "Sb", "Sb", "Ga", "Sb", "Ga", "Ga", "Sb", "Sb", "Ga", "Sb", "Sb", "Sb", "Ga", "Ga", "Ga", "Sb", "Sb", "Sb", "Ga", "Ga", "Ga", "Sb", "Sb", "Sb", "Ga", "Ga", "Ga", "Sb", "Sb", "Sb", "Ga", "Ga", "Ga", "Sb", "Sb", "Sb", "Ga", "Ga", "Ga", "Sb", "Sb", "Sb", "Ga", "Ga", "Ga", "Ga", "Sb", "Sb", "Ga", "Ga", "Sb", "Ga", "Ga", "Sb", "Sb", "Sb", "Ga", "Sb", "Sb", "Sb", "Sb", "Ga", "Ga", "Ga", "Ga", "Ti", "Ti", "Ti", "Ti", "Ti", "Ti", "Ti", "Ti", "Ti", "Ti", "Al", "Al", "Al", "Al", "Al", "Al", "Al", "Al", "Al", "Al", "Ti", "Ti", "Ti", "Ti", "Ti", "Ti", "Ti", "Ti", "Ti", "Ti", "Al", "Al", "Al", "Al", "Al", "Al", "Al", "Al", "Al", "Al", "Ti", "Ti", "Ti", "Ti", "Ti", "Ti", "Ti", "Ti", "Ti", "Ti"], "cartesian_positions_angstrom": [[-3.216, 5.774, -16.085], [-0.582, 0.872, -16.08], [-1.894, 3.328, -16.072], [-5.82, 4.549, -16.049], [-4.521, 2.092, -16.051], [-7.122, 0.87, -16.035], [-12.296, 4.541, -16.034], [-8.418, 3.313, -16.021], [-11.0, 2.096, -16.021], [-9.71, 5.775, -16.014], [-2.561, 1.47, -14.11], [-3.862, 3.94, -14.101], [-1.268, 5.204, -14.076], [-5.157, 0.262, -14.044], [-6.438, 2.707, -14.022], [-7.729, 5.166, -14.015], [0.001, 2.656, -14.012], [-11.675, 0.251, -13.988], [-10.35, 3.927, -13.964], [-9.059, 1.474, -13.96], [-12.449, 4.635, -12.246], [-1.904, 3.227, -12.239], [-8.259, 3.376, -12.062], [-5.755, 4.386, -12.049], [-9.718, 5.73, -12.033], [-3.244, 5.837, -11.97], [-11.122, 2.053, -11.868], [-6.978, 0.881, -11.84], [-0.778, 0.833, -11.687], [-2.337, 2.987, -9.758], [-8.952, 4.612, -9.745], [-0.305, 4.779, -9.623], [-4.831, 4.048, -9.492], [-11.139, 3.254, -9.432], [-6.387, 1.791, -7.789], [-4.486, 6.065, -7.652], [-8.499, 0.098, -7.61], [-2.242, 1.462, -7.593], [-10.809, 1.502, -7.526], [0.001, 0.111, -7.457], [0.0, 4.599, -5.42], [-8.672, 4.599, -5.42], [-4.336, 4.599, -5.42], [-10.84, 3.066, -5.42], [-6.504, 3.066, -5.42], [-2.168, 3.066, -5.42], [-10.84, 1.533, -3.252], [-6.504, 1.533, -3.252], [-2.168, 1.533, -3.252], [-8.672, 0.0, -3.252], [-4.336, 0.0, -3.252], [0.0, 0.0, -3.252], [-8.672, 4.599, -1.084], [-4.336, 4.599, -1.084], [0.0, 4.599, -1.084], [-6.504, 3.066, -1.084], [-2.168, 3.066, -1.084], [-10.84, 3.066, -1.084], [-6.504, 1.533, 1.084], [-2.168, 1.533, 1.084], [-10.84, 1.533, 1.084], [-4.336, 0.0, 1.084], [0.0, 0.0, 1.084], [-8.672, 0.0, 1.084], [-4.336, 4.599, 3.252], [0.0, 4.599, 3.252], [-8.672, 4.599, 3.252], [-2.168, 3.066, 3.252], [-10.84, 3.066, 3.252], [-6.504, 3.066, 3.252], [-2.168, 1.533, 5.42], [-10.84, 1.533, 5.42], [-6.504, 1.533, 5.42], [0.0, 0.0, 5.42], [-8.672, 0.0, 5.42], [-4.336, 0.0, 5.42], [-10.806, 3.075, 7.516], [-8.686, 4.57, 7.536], [-12.965, 4.557, 7.538], [-2.175, 3.122, 7.589], [-6.515, 3.041, 7.634], [-4.354, 4.63, 7.71], [-12.899, 0.111, 9.519], [-8.811, 6.028, 9.704], [-2.065, 1.529, 9.714], [-10.813, 1.692, 9.727], [-6.674, 1.398, 9.752], [-4.384, 6.112, 9.99], [-2.289, 4.482, 12.003], [-5.042, 3.402, 12.054], [-8.715, 4.618, 12.056], [-12.449, 5.607, 12.083], [-11.268, 2.903, 12.138], [-1.088, 1.986, 12.224], [-7.542, 1.966, 12.227], [-3.678, 0.828, 12.288], [-0.309, 3.781, 14.119], [-10.689, 5.021, 14.135], [-12.031, 1.341, 14.135], [-1.647, 0.141, 14.143], [-9.416, 2.598, 14.149], [-6.834, 3.896, 14.183], [-2.952, 2.638, 14.195], [-8.122, 0.204, 14.196], [-5.549, 1.446, 14.217], [-4.249, 5.107, 14.239], [-10.09, 0.768, 16.153], [-12.68, 5.655, 16.153], [-11.383, 3.209, 16.155], [-0.969, 1.99, 16.164], [-8.788, 4.458, 16.176], [-2.257, 4.46, 16.181], [-6.186, 5.709, 16.187], [-7.486, 2.028, 16.187], [-3.571, 0.795, 16.194], [-4.881, 3.252, 16.202], [-5.528, 1.402, 18.206], [-4.223, 5.079, 18.198], [-2.916, 2.62, 18.204], [-8.139, 0.17, 18.199], [-6.836, 3.855, 18.206], [-12.031, 1.379, 18.192], [-10.737, 5.062, 18.193], [-9.439, 2.615, 18.198], [-1.615, 0.16, 18.204], [-0.318, 3.834, 18.199], [-4.87, 3.238, 20.223], [-3.572, 0.78, 20.224], [-2.274, 4.457, 20.226], [-7.479, 2.009, 20.222], [-6.172, 5.69, 20.222], [-11.385, 3.227, 20.225], [-10.086, 0.775, 20.224], [-8.784, 4.459, 20.223], [-0.975, 2.002, 20.226], [-12.684, 5.68, 20.226], [-5.514, 1.391, 22.246], [-4.222, 5.071, 22.257], [-2.929, 2.617, 22.254], [-8.119, 0.164, 22.238], [-6.814, 3.847, 22.24], [-12.043, 1.391, 22.249], [-10.737, 5.068, 22.25], [-9.431, 2.617, 22.242], [-1.634, 0.163, 22.256], [-0.336, 3.842, 22.253]]}, "structure_relaxed_in_r2scan": {"lattice_angstrom": [[0.0, 6.132, 0.0], [-13.008, 0.0, 0.0], [6.133, 1.144, 40.33]], "species": ["Al", "Al", "Al", "Al", "Al", "Al", "Al", "Al", "Al", "Al", "Ti", "Ti", "Ti", "Ti", "Ti", "Ti", "Ti", "Ti", "Ti", "Ti", "Ga", "Ga", "Ga", "Ga", "Ga", "Sb", "Sb", "Sb", "Ti", "Ga", "Sb", "Sb", "Sb", "Ga", "Sb", "Ga", "Ga", "Sb", "Sb", "Ga", "Sb", "Sb", "Sb", "Ga", "Ga", "Ga", "Sb", "Sb", "Sb", "Ga", "Ga", "Ga", "Sb", "Sb", "Sb", "Ga", "Ga", "Ga", "Sb", "Sb", "Sb", "Ga", "Ga", "Ga", "Sb", "Sb", "Sb", "Ga", "Ga", "Ga", "Sb", "Sb", "Sb", "Ga", "Ga", "Ga", "Ga", "Sb", "Sb", "Ga", "Ga", "Sb", "Ga", "Ga", "Sb", "Sb", "Sb", "Ga", "Sb", "Sb", "Sb", "Sb", "Ga", "Ga", "Ga", "Ga", "Ti", "Ti", "Ti", "Ti", "Ti", "Ti", "Ti", "Ti", "Ti", "Ti", "Al", "Al", "Al", "Al", "Al", "Al", "Al", "Al", "Al", "Al", "Ti", "Ti", "Ti", "Ti", "Ti", "Ti", "Ti", "Ti", "Ti", "Ti", "Al", "Al", "Al", "Al", "Al", "Al", "Al", "Al", "Al", "Al", "Ti", "Ti", "Ti", "Ti", "Ti", "Ti", "Ti", "Ti", "Ti", "Ti"], "cartesian_positions_angstrom": [[-3.21, 5.756, -16.094], [-0.582, 0.859, -16.081], [-1.886, 3.324, -16.075], [-5.824, 4.536, -16.058], [-4.529, 2.079, -16.055], [-7.123, 0.859, -16.041], [-12.303, 4.526, -16.036], [-8.421, 3.307, -16.023], [-11.009, 2.088, -16.029], [-9.714, 5.764, -16.012], [-2.57, 1.462, -14.161], [-3.858, 3.947, -14.122], [-1.272, 5.202, -14.063], [-5.146, 0.236, -14.069], [-6.436, 2.691, -14.048], [-7.72, 5.161, -14.029], [-0.014, 2.638, -14.008], [-11.666, 0.234, -13.995], [-10.354, 3.916, -13.968], [-9.066, 1.468, -13.963], [-12.464, 4.613, -12.234], [-1.941, 3.204, -12.223], [-8.255, 3.378, -12.08], [-5.705, 4.298, -12.062], [-9.687, 5.726, -12.044], [-3.233, 5.886, -11.963], [-11.125, 2.038, -11.869], [-6.96, 0.861, -11.852], [-0.747, 0.84, -11.758], [-2.289, 2.97, -9.753], [-8.951, 4.617, -9.75], [-0.313, 4.816, -9.605], [-4.769, 4.072, -9.5], [-11.16, 3.268, -9.413], [-6.398, 1.798, -7.795], [-4.487, 6.079, -7.64], [-8.512, 0.1, -7.603], [-2.249, 1.474, -7.574], [-10.818, 1.503, -7.522], [-0.013, 0.123, -7.438], [0.0, 4.599, -5.42], [-8.672, 4.599, -5.42], [-4.336, 4.599, -5.42], [-10.84, 3.066, -5.42], [-6.504, 3.066, -5.42], [-2.168, 3.066, -5.42], [-10.84, 1.533, -3.252], [-6.504, 1.533, -3.252], [-2.168, 1.533, -3.252], [-8.672, 0.0, -3.252], [-4.336, 0.0, -3.252], [0.0, 0.0, -3.252], [-8.672, 4.599, -1.084], [-4.336, 4.599, -1.084], [0.0, 4.599, -1.084], [-6.504, 3.066, -1.084], [-2.168, 3.066, -1.084], [-10.84, 3.066, -1.084], [-6.504, 1.533, 1.084], [-2.168, 1.533, 1.084], [-10.84, 1.533, 1.084], [-4.336, 0.0, 1.084], [0.0, 0.0, 1.084], [-8.672, 0.0, 1.084], [-4.336, 4.599, 3.252], [0.0, 4.599, 3.252], [-8.672, 4.599, 3.252], [-2.168, 3.066, 3.252], [-10.84, 3.066, 3.252], [-6.504, 3.066, 3.252], [-2.168, 1.533, 5.42], [-10.84, 1.533, 5.42], [-6.504, 1.533, 5.42], [0.0, 0.0, 5.42], [-8.672, 0.0, 5.42], [-4.336, 0.0, 5.42], [-10.799, 3.068, 7.503], [-8.688, 4.567, 7.521], [-12.953, 4.55, 7.522], [-2.179, 3.138, 7.572], [-6.511, 3.058, 7.63], [-4.35, 4.658, 7.722], [-12.867, 0.124, 9.473], [-8.81, 6.008, 9.698], [-2.028, 1.537, 9.662], [-10.788, 1.709, 9.731], [-6.698, 1.416, 9.734], [-4.362, 6.213, 9.957], [-2.242, 4.483, 12.002], [-5.03, 3.366, 12.092], [-8.671, 4.638, 12.077], [-12.418, 5.593, 12.062], [-11.269, 2.875, 12.138], [-1.125, 1.957, 12.216], [-7.568, 1.962, 12.219], [-3.762, 0.777, 12.323], [-0.286, 3.77, 14.118], [-10.68, 5.014, 14.143], [-12.052, 1.331, 14.149], [-1.667, 0.129, 14.177], [-9.415, 2.597, 14.175], [-6.835, 3.898, 14.217], [-2.951, 2.634, 14.204], [-8.128, 0.199, 14.257], [-5.552, 1.434, 14.258], [-4.265, 5.09, 14.283], [-10.106, 0.759, 16.154], [-12.68, 5.643, 16.154], [-11.39, 3.205, 16.162], [-0.965, 1.988, 16.165], [-8.799, 4.447, 16.193], [-2.256, 4.446, 16.182], [-6.194, 5.704, 16.203], [-7.493, 2.027, 16.205], [-3.574, 0.793, 16.205], [-4.883, 3.242, 16.216], [-5.535, 1.401, 18.195], [-4.224, 5.078, 18.178], [-2.91, 2.616, 18.188], [-8.152, 0.166, 18.173], [-6.843, 3.855, 18.199], [-12.035, 1.373, 18.172], [-10.747, 5.059, 18.177], [-9.45, 2.609, 18.176], [-1.615, 0.154, 18.173], [-0.317, 3.825, 18.19], [-4.87, 3.236, 20.223], [-3.572, 0.777, 20.228], [-2.273, 4.455, 20.228], [-7.491, 2.005, 20.224], [-6.178, 5.688, 20.223], [-11.388, 3.222, 20.231], [-10.092, 0.769, 20.233], [-8.794, 4.451, 20.222], [-0.978, 1.995, 20.236], [-12.689, 5.673, 20.234], [-5.519, 1.389, 22.253], [-4.227, 5.072, 22.275], [-2.936, 2.616, 22.282], [-8.118, 0.161, 22.256], [-6.817, 3.844, 22.249], [-12.045, 1.388, 22.279], [-10.735, 5.061, 22.284], [-9.436, 2.611, 22.272], [-1.641, 0.158, 22.294], [-0.342, 3.839, 22.285]]}}, {"contact_face": "(110)", "contact_strains_percent": [2.9, 0.6], "area_angstrom2": 106.4, "formula": "Al36Ga54Sb54Ti45", "electron_barrier_eV": 0.39, "hole_barrier_eV": 0.14, "interface_energy_J_per_m2": 0.75, "k_mesh": [4, 2, 1], "largest_force_eV_per_angstrom": 0.071, "relaxation_settled": true, "thickest_mixed_layer_angstrom": 0.0, "contact_atoms": 81, "contact_atoms_over_3.6_angstrom_from_the_semiconductors": 45, "structure_from_the_learned_potential": {"lattice_angstrom": [[8.672, 0.0, 0.0], [0.0, 12.264, 0.0], [1.525, -0.07, 41.295]], "species": ["Ti", "Ti", "Ti", "Ti", "Ti", "Ti", "Ti", "Ti", "Ti", "Al", "Al", "Al", "Al", "Al", "Al", "Al", "Al", "Al", "Ti", "Ti", "Ti", "Ti", "Ti", "Ti", "Ti", "Ti", "Ti", "Ga", "Ga", "Ga", "Sb", "Ga", "Sb", "Sb", "Sb", "Sb", "Ga", "Sb", "Sb", "Sb", "Ga", "Ga", "Sb", "Ga", "Ga", "Ga", "Sb", "Sb", "Ga", "Sb", "Ga", "Ga", "Sb", "Sb", "Sb", "Sb", "Sb", "Ga", "Ga", "Ga", "Ga", "Sb", "Sb", "Sb", "Sb", "Ga", "Ga", "Ga", "Ga", "Sb", "Sb", "Sb", "Sb", "Ga", "Ga", "Ga", "Ga", "Sb", "Sb", "Sb", "Sb", "Ga", "Ga", "Ga", "Ga", "Sb", "Sb", "Sb", "Sb", "Ga", "Ga", "Ga", "Ga", "Sb", "Sb", "Sb", "Sb", "Ga", "Ga", "Ga", "Ga", "Ga", "Ga", "Sb", "Sb", "Sb", "Ga", "Sb", "Ga", "Sb", "Ga", "Ga", "Sb", "Ga", "Ga", "Sb", "Sb", "Ga", "Ga", "Sb", "Sb", "Ga", "Ga", "Sb", "Sb", "Sb", "Sb", "Sb", "Sb", "Sb", "Ga", "Ga", "Ga", "Ga", "Ga", "Ti", "Ti", "Ti", "Ti", "Ti", "Ti", "Ti", "Ti", "Ti", "Al", "Al", "Al", "Al", "Al", "Al", "Al", "Al", "Al", "Ti", "Ti", "Ti", "Ti", "Ti", "Ti", "Ti", "Ti", "Ti", "Al", "Al", "Al", "Al", "Al", "Al", "Al", "Al", "Al", "Ti", "Ti", "Ti", "Ti", "Ti", "Ti", "Ti", "Ti", "Ti", "Al", "Al", "Al", "Al", "Al", "Al", "Al", "Al", "Al"], "cartesian_positions_angstrom": [[0.466, 10.034, -16.788], [3.359, 10.034, -16.783], [0.463, 1.884, -16.774], [6.25, 5.961, -16.764], [6.247, 10.043, -16.763], [6.245, 1.87, -16.758], [3.367, 1.879, -16.754], [3.358, 5.949, -16.747], [0.468, 5.946, -16.719], [1.911, 12.094, -15.46], [7.696, 12.093, -15.428], [1.904, 7.988, -15.407], [4.794, 7.999, -15.408], [7.693, 8.0, -15.4], [4.805, 3.915, -15.387], [1.91, 3.902, -15.384], [4.8, 12.088, -15.39], [7.69, 3.913, -15.381], [0.48, 10.015, -14.0], [3.33, 10.061, -13.994], [6.257, 10.078, -13.97], [6.264, 5.978, -13.961], [0.455, 1.846, -13.948], [3.31, 5.964, -13.928], [6.233, 1.859, -13.918], [3.39, 1.83, -13.897], [0.448, 5.994, -13.848], [1.968, 12.068, -12.876], [4.867, 4.047, -12.711], [7.608, 3.95, -12.698], [4.766, 8.018, -12.569], [4.646, 11.977, -12.542], [1.917, 3.828, -12.502], [7.798, 12.024, -12.493], [7.629, 8.075, -12.299], [1.881, 8.1, -12.289], [5.826, 1.847, -11.374], [4.5, 10.778, -9.979], [4.362, 4.685, -9.848], [8.382, 4.634, -9.83], [2.233, 9.308, -9.83], [6.714, 9.216, -9.81], [0.082, 10.928, -9.801], [2.048, 3.459, -9.585], [6.354, 3.025, -9.317], [4.318, 12.173, -7.669], [2.148, 7.703, -7.656], [2.21, 1.573, -7.666], [8.637, 6.14, -7.62], [6.505, 7.704, -7.62], [4.329, 6.174, -7.612], [0.077, 0.026, -7.549], [6.497, 1.371, -7.377], [0.0, 10.731, -5.42], [0.0, 4.599, -5.42], [4.336, 10.731, -5.42], [4.336, 4.599, -5.42], [2.168, 3.066, -5.42], [2.168, 9.198, -5.42], [6.504, 3.066, -5.42], [6.504, 9.198, -5.42], [2.168, 1.533, -3.252], [2.168, 7.665, -3.252], [6.504, 1.533, -3.252], [6.504, 7.665, -3.252], [4.336, 6.132, -3.252], [4.336, 0.0, -3.252], [0.0, 6.132, -3.252], [0.0, 0.0, -3.252], [4.336, 4.599, -1.084], [4.336, 10.731, -1.084], [0.0, 4.599, -1.084], [0.0, 10.731, -1.084], [6.504, 9.198, -1.084], [6.504, 3.066, -1.084], [2.168, 9.198, -1.084], [2.168, 3.066, -1.084], [6.504, 7.665, 1.084], [6.504, 1.533, 1.084], [2.168, 7.665, 1.084], [2.168, 1.533, 1.084], [0.0, 0.0, 1.084], [0.0, 6.132, 1.084], [4.336, 0.0, 1.084], [4.336, 6.132, 1.084], [0.0, 10.731, 3.252], [0.0, 4.599, 3.252], [4.336, 10.731, 3.252], [4.336, 4.599, 3.252], [2.168, 3.066, 3.252], [2.168, 9.198, 3.252], [6.504, 3.066, 3.252], [6.504, 9.198, 3.252], [2.168, 1.533, 5.42], [2.168, 7.665, 5.42], [6.504, 1.533, 5.42], [6.504, 7.665, 5.42], [4.336, 6.132, 5.42], [4.336, 0.0, 5.42], [0.0, 6.132, 5.42], [0.0, 0.0, 5.42], [2.167, 3.099, 7.539], [2.163, 9.238, 7.575], [4.35, 10.744, 7.585], [8.629, 10.718, 7.603], [8.665, 4.622, 7.603], [6.477, 9.166, 7.607], [4.357, 4.591, 7.612], [6.527, 3.029, 7.637], [2.15, 1.419, 9.576], [8.654, 6.26, 9.707], [4.4, 0.034, 9.744], [2.181, 7.714, 9.748], [4.266, 6.102, 9.812], [8.671, 12.165, 9.841], [6.432, 7.688, 9.824], [6.558, 1.561, 9.882], [1.93, 3.157, 11.481], [6.415, 3.473, 11.783], [8.646, 4.879, 11.968], [4.417, 10.841, 11.96], [2.388, 9.124, 11.982], [6.585, 9.229, 12.017], [4.051, 4.622, 12.061], [0.179, 10.664, 12.091], [0.558, 1.778, 13.461], [3.162, 7.987, 14.413], [6.471, 8.001, 14.445], [3.552, 11.912, 14.642], [6.288, 3.827, 14.687], [0.428, 11.653, 14.696], [0.648, 4.15, 14.777], [3.375, 3.932, 14.876], [6.382, 11.942, 15.048], [0.502, 7.96, 15.085], [1.987, 1.77, 15.967], [7.82, 1.762, 15.994], [4.859, 6.013, 16.004], [4.88, 1.778, 16.073], [7.746, 5.914, 16.109], [4.889, 9.868, 16.126], [1.99, 5.941, 16.147], [1.99, 9.967, 16.171], [7.745, 9.954, 16.208], [0.554, 3.826, 17.502], [0.546, 12.028, 17.533], [3.442, 3.854, 17.53], [6.32, 3.843, 17.541], [3.451, 12.015, 17.568], [3.423, 7.927, 17.592], [6.328, 7.915, 17.598], [6.317, 12.016, 17.617], [0.537, 7.928, 17.646], [1.998, 1.801, 18.88], [4.883, 5.88, 18.893], [7.777, 1.809, 18.902], [4.881, 1.816, 18.924], [7.773, 5.86, 18.93], [4.879, 9.96, 18.944], [1.993, 5.871, 18.951], [1.992, 9.987, 18.956], [7.772, 9.979, 18.98], [3.44, 3.84, 20.318], [3.44, 12.032, 20.328], [3.438, 7.914, 20.342], [0.549, 3.829, 20.315], [0.548, 12.038, 20.325], [0.545, 7.917, 20.36], [6.326, 3.838, 20.323], [6.325, 12.032, 20.343], [6.326, 7.912, 20.342], [1.992, 5.868, 21.742], [1.994, 1.812, 21.711], [1.993, 9.976, 21.728], [7.776, 5.868, 21.73], [7.774, 1.809, 21.727], [7.774, 9.979, 21.741], [4.884, 5.871, 21.726], [4.883, 1.809, 21.732], [4.882, 9.975, 21.728], [3.438, 3.842, 23.129], [3.438, 12.029, 23.109], [3.435, 7.912, 23.124], [0.547, 3.841, 23.131], [0.547, 12.029, 23.114], [0.549, 7.916, 23.13], [6.329, 3.842, 23.128], [6.327, 12.026, 23.127], [6.326, 7.918, 23.115]]}, "structure_relaxed_in_r2scan": {"lattice_angstrom": [[8.672, 0.0, 0.0], [0.0, 12.264, 0.0], [1.522, -0.074, 41.26]], "species": ["Ti", "Ti", "Ti", "Ti", "Ti", "Ti", "Ti", "Ti", "Ti", "Al", "Al", "Al", "Al", "Al", "Al", "Al", "Al", "Al", "Ti", "Ti", "Ti", "Ti", "Ti", "Ti", "Ti", "Ti", "Ti", "Ga", "Ga", "Ga", "Sb", "Ga", "Sb", "Sb", "Sb", "Sb", "Ga", "Sb", "Sb", "Sb", "Ga", "Ga", "Sb", "Ga", "Ga", "Ga", "Sb", "Sb", "Ga", "Sb", "Ga", "Ga", "Sb", "Sb", "Sb", "Sb", "Sb", "Ga", "Ga", "Ga", "Ga", "Sb", "Sb", "Sb", "Sb", "Ga", "Ga", "Ga", "Ga", "Sb", "Sb", "Sb", "Sb", "Ga", "Ga", "Ga", "Ga", "Sb", "Sb", "Sb", "Sb", "Ga", "Ga", "Ga", "Ga", "Sb", "Sb", "Sb", "Sb", "Ga", "Ga", "Ga", "Ga", "Sb", "Sb", "Sb", "Sb", "Ga", "Ga", "Ga", "Ga", "Ga", "Ga", "Sb", "Sb", "Sb", "Ga", "Sb", "Ga", "Sb", "Ga", "Ga", "Sb", "Ga", "Ga", "Sb", "Sb", "Ga", "Ga", "Sb", "Sb", "Ga", "Ga", "Sb", "Sb", "Sb", "Sb", "Sb", "Sb", "Sb", "Ga", "Ga", "Ga", "Ga", "Ga", "Ti", "Ti", "Ti", "Ti", "Ti", "Ti", "Ti", "Ti", "Ti", "Al", "Al", "Al", "Al", "Al", "Al", "Al", "Al", "Al", "Ti", "Ti", "Ti", "Ti", "Ti", "Ti", "Ti", "Ti", "Ti", "Al", "Al", "Al", "Al", "Al", "Al", "Al", "Al", "Al", "Ti", "Ti", "Ti", "Ti", "Ti", "Ti", "Ti", "Ti", "Ti", "Al", "Al", "Al", "Al", "Al", "Al", "Al", "Al", "Al"], "cartesian_positions_angstrom": [[0.467, 10.037, -16.796], [3.357, 10.044, -16.77], [0.464, 1.888, -16.775], [6.253, 5.971, -16.774], [6.245, 10.055, -16.75], [6.247, 1.866, -16.744], [3.374, 1.884, -16.735], [3.357, 5.952, -16.737], [0.466, 5.956, -16.732], [1.91, 12.102, -15.435], [7.7, 12.095, -15.419], [1.901, 8.0, -15.422], [4.796, 8.009, -15.414], [7.702, 8.015, -15.411], [4.822, 3.922, -15.374], [1.919, 3.91, -15.384], [4.797, 12.086, -15.363], [7.692, 3.918, -15.381], [0.483, 10.038, -14.016], [3.324, 10.055, -13.985], [6.264, 10.087, -13.939], [6.283, 5.996, -13.979], [0.465, 1.848, -13.959], [3.324, 5.965, -13.911], [6.252, 1.835, -13.924], [3.404, 1.846, -13.875], [0.465, 5.986, -13.879], [1.959, 12.08, -12.86], [4.906, 4.042, -12.731], [7.614, 3.946, -12.735], [4.779, 8.006, -12.576], [4.622, 11.981, -12.522], [1.914, 3.852, -12.543], [7.81, 12.034, -12.489], [7.64, 8.05, -12.358], [1.884, 8.079, -12.366], [5.732, 1.838, -11.394], [4.525, 10.761, -9.999], [4.349, 4.716, -9.844], [8.336, 4.625, -9.845], [2.229, 9.293, -9.87], [6.759, 9.207, -9.798], [0.091, 10.935, -9.774], [2.029, 3.485, -9.506], [6.312, 2.997, -9.349], [4.314, 12.157, -7.677], [2.141, 7.71, -7.666], [2.208, 1.562, -7.647], [8.642, 6.121, -7.625], [6.508, 7.69, -7.622], [4.317, 6.18, -7.598], [0.058, 0.038, -7.531], [6.476, 1.376, -7.383], [0.0, 10.731, -5.42], [0.0, 4.599, -5.42], [4.336, 10.731, -5.42], [4.336, 4.599, -5.42], [2.168, 3.066, -5.42], [2.168, 9.198, -5.42], [6.504, 3.066, -5.42], [6.504, 9.198, -5.42], [2.168, 1.533, -3.252], [2.168, 7.665, -3.252], [6.504, 1.533, -3.252], [6.504, 7.665, -3.252], [4.336, 6.132, -3.252], [4.336, 0.0, -3.252], [0.0, 6.132, -3.252], [0.0, 0.0, -3.252], [4.336, 4.599, -1.084], [4.336, 10.731, -1.084], [0.0, 4.599, -1.084], [0.0, 10.731, -1.084], [6.504, 9.198, -1.084], [6.504, 3.066, -1.084], [2.168, 9.198, -1.084], [2.168, 3.066, -1.084], [6.504, 7.665, 1.084], [6.504, 1.533, 1.084], [2.168, 7.665, 1.084], [2.168, 1.533, 1.084], [0.0, 0.0, 1.084], [0.0, 6.132, 1.084], [4.336, 0.0, 1.084], [4.336, 6.132, 1.084], [0.0, 10.731, 3.252], [0.0, 4.599, 3.252], [4.336, 10.731, 3.252], [4.336, 4.599, 3.252], [2.168, 3.066, 3.252], [2.168, 9.198, 3.252], [6.504, 3.066, 3.252], [6.504, 9.198, 3.252], [2.168, 1.533, 5.42], [2.168, 7.665, 5.42], [6.504, 1.533, 5.42], [6.504, 7.665, 5.42], [4.336, 6.132, 5.42], [4.336, 0.0, 5.42], [0.0, 6.132, 5.42], [0.0, 0.0, 5.42], [2.167, 3.095, 7.543], [2.166, 9.24, 7.577], [4.35, 10.748, 7.585], [8.628, 10.713, 7.605], [8.664, 4.618, 7.594], [6.474, 9.17, 7.603], [4.363, 4.584, 7.604], [6.53, 3.028, 7.632], [2.133, 1.419, 9.588], [8.645, 6.242, 9.699], [4.391, 0.053, 9.733], [2.187, 7.693, 9.739], [4.28, 6.087, 9.798], [8.667, 12.142, 9.855], [6.433, 7.692, 9.821], [6.562, 1.56, 9.88], [1.923, 3.173, 11.476], [6.418, 3.514, 11.74], [8.662, 4.911, 11.995], [4.405, 10.843, 11.926], [2.419, 9.096, 11.97], [6.569, 9.229, 12.036], [4.036, 4.639, 12.058], [0.198, 10.638, 12.107], [0.519, 1.777, 13.458], [3.158, 7.971, 14.452], [6.484, 7.996, 14.483], [3.577, 11.926, 14.64], [6.252, 3.836, 14.715], [0.399, 11.658, 14.69], [0.688, 4.106, 14.847], [3.386, 3.93, 14.93], [6.37, 11.954, 15.06], [0.513, 7.968, 15.098], [2.019, 1.727, 15.97], [7.819, 1.784, 15.967], [4.856, 6.049, 16.019], [4.873, 1.766, 16.107], [7.748, 5.894, 16.101], [4.892, 9.876, 16.154], [2.002, 5.95, 16.183], [2.007, 10.0, 16.17], [7.739, 9.964, 16.231], [0.559, 3.833, 17.52], [0.548, 12.021, 17.539], [3.434, 3.855, 17.545], [6.32, 3.846, 17.544], [3.45, 12.016, 17.575], [3.424, 7.941, 17.616], [6.328, 7.921, 17.621], [6.318, 12.021, 17.615], [0.532, 7.932, 17.654], [1.995, 1.793, 18.895], [4.878, 5.889, 18.915], [7.782, 1.81, 18.898], [4.878, 1.822, 18.936], [7.765, 5.866, 18.937], [4.879, 9.957, 18.968], [1.991, 5.881, 18.976], [1.991, 9.989, 18.966], [7.766, 9.981, 18.996], [3.436, 3.842, 20.32], [3.438, 12.034, 20.333], [3.437, 7.923, 20.346], [0.545, 3.829, 20.313], [0.544, 12.041, 20.324], [0.542, 7.925, 20.356], [6.327, 3.841, 20.326], [6.324, 12.037, 20.342], [6.322, 7.917, 20.351], [1.986, 5.863, 21.733], [1.993, 1.812, 21.711], [1.989, 9.99, 21.714], [7.772, 5.863, 21.719], [7.772, 1.812, 21.709], [7.772, 9.99, 21.739], [4.881, 5.864, 21.724], [4.88, 1.811, 21.726], [4.879, 9.989, 21.728], [3.439, 3.841, 23.113], [3.438, 12.036, 23.102], [3.436, 7.918, 23.11], [0.54, 3.839, 23.116], [0.543, 12.033, 23.097], [0.544, 7.926, 23.112], [6.331, 3.839, 23.121], [6.324, 12.032, 23.12], [6.323, 7.924, 23.107]]}}, {"contact_face": "(201)", "contact_strains_percent": [2.9, -4.2], "area_angstrom2": 53.2, "formula": "Al21Ga25Sb24Ti26", "electron_barrier_eV": 0.13, "hole_barrier_eV": 0.41, "interface_energy_J_per_m2": 0.7, "rough_electron_barriers_at_the_semiconductors_upper_and_lower_faces_from_the_field_in_its_middle_eV": [0.22, 0.04], "k_mesh": [4, 4, 1], "largest_force_eV_per_angstrom": 0.077, "relaxation_settled": true, "thickest_mixed_layer_angstrom": 1.7, "contact_atoms": 47, "contact_atoms_over_3.6_angstrom_from_the_semiconductors": 27, "structure_from_the_learned_potential": {"lattice_angstrom": [[4.336, 6.132, 0.0], [-4.336, 6.132, 0.0], [1.19, 2.052, 39.658]], "species": ["Al", "Al", "Al", "Ti", "Ti", "Ti", "Al", "Al", "Al", "Ti", "Ti", "Ti", "Ga", "Ga", "Sb", "Ga", "Ti", "Ti", "Ga", "Sb", "Ga", "Sb", "Sb", "Ga", "Sb", "Sb", "Ga", "Ga", "Sb", "Sb", "Ga", "Ga", "Sb", "Sb", "Ga", "Ga", "Sb", "Sb", "Ga", "Ga", "Sb", "Sb", "Ga", "Ga", "Sb", "Sb", "Ga", "Ga", "Sb", "Sb", "Ga", "Ga", "Sb", "Sb", "Ga", "Ga", "Ga", "Ga", "Sb", "Sb", "Sb", "Sb", "Ga", "Ti", "Ti", "Ti", "Al", "Al", "Al", "Ti", "Ti", "Ti", "Al", "Al", "Al", "Ti", "Ti", "Ti", "Al", "Al", "Al", "Ti", "Ti", "Ti", "Al", "Al", "Al", "Ti", "Ti", "Ti", "Al", "Al", "Al", "Ti", "Ti", "Ti"], "cartesian_positions_angstrom": [[0.088, 3.515, -17.143], [0.069, 11.682, -17.105], [0.081, 7.606, -17.106], [2.705, 7.598, -16.245], [-1.658, 5.584, -16.231], [-1.668, 9.616, -16.16], [0.976, 5.551, -15.446], [0.935, 9.643, -15.358], [0.965, 1.483, -15.276], [-0.71, 3.618, -14.456], [3.595, 5.553, -14.359], [-0.693, 7.477, -14.31], [-2.545, 5.451, -13.672], [1.859, 3.557, -13.551], [1.96, 7.688, -13.411], [-0.078, 5.389, -12.568], [0.193, 9.707, -12.525], [-0.281, 2.716, -11.877], [4.238, 6.213, -11.8], [-1.915, 7.717, -11.712], [2.211, 8.926, -10.048], [0.018, 4.726, -9.877], [0.166, 10.698, -9.689], [2.224, 3.242, -9.619], [2.17, 7.705, -7.651], [-2.162, 7.687, -7.574], [0.008, 6.167, -7.57], [0.001, 0.046, -7.544], [0.0, 10.731, -5.42], [0.0, 4.599, -5.42], [-2.168, 9.198, -5.42], [-2.168, 3.066, -5.42], [-2.168, 7.665, -3.252], [2.168, 7.665, -3.252], [0.0, 0.0, -3.252], [0.0, 6.132, -3.252], [0.0, 10.731, -1.084], [0.0, 4.599, -1.084], [-2.168, 9.198, -1.084], [-2.168, 3.066, -1.084], [-2.168, 7.665, 1.084], [2.168, 7.665, 1.084], [-4.336, 6.132, 1.084], [0.0, 6.132, 1.084], [0.0, 10.731, 3.252], [0.0, 4.599, 3.252], [2.168, 3.066, 3.252], [-2.168, 3.066, 3.252], [-2.168, 7.665, 5.42], [2.168, 7.665, 5.42], [-4.336, 6.132, 5.42], [0.0, 6.132, 5.42], [-0.013, 4.505, 7.545], [-0.005, 10.798, 7.588], [2.103, 9.207, 7.598], [-2.115, 9.178, 7.625], [0.076, 0.356, 9.518], [-0.09, 5.958, 9.711], [2.033, 7.629, 9.772], [-1.994, 7.819, 9.984], [0.151, 3.868, 11.557], [0.129, 11.215, 11.727], [0.476, 7.697, 12.032], [-1.686, 9.335, 12.514], [-1.586, 5.794, 12.529], [3.071, 7.686, 12.615], [1.266, 5.617, 13.533], [1.278, 9.624, 13.659], [-3.151, 7.569, 13.808], [-0.471, 3.599, 14.42], [-0.5, 7.594, 14.448], [3.809, 5.516, 14.48], [2.111, 3.505, 15.352], [2.141, 7.62, 15.347], [-2.235, 5.561, 15.369], [0.377, 9.639, 16.295], [0.357, 1.476, 16.334], [0.397, 5.574, 16.265], [-1.355, 7.601, 17.156], [2.989, 5.558, 17.156], [-1.347, 3.537, 17.142], [-3.084, 5.556, 18.08], [1.259, 3.525, 18.065], [1.266, 7.61, 18.063], [-0.477, 9.644, 18.962], [-0.474, 1.48, 18.961], [-0.475, 5.57, 18.948], [-2.211, 7.603, 19.854], [2.133, 5.561, 19.834], [-2.207, 3.525, 19.848], [0.396, 11.692, 20.774], [0.4, 3.525, 20.74], [0.402, 7.611, 20.745], [-1.338, 9.652, 21.636], [3.016, 7.607, 21.606], [-1.33, 5.565, 21.634]]}, "structure_relaxed_in_r2scan": {"lattice_angstrom": [[4.336, 6.132, 0.0], [-4.336, 6.132, 0.0], [1.226, 2.066, 39.646]], "species": ["Al", "Al", "Al", "Ti", "Ti", "Ti", "Al", "Al", "Al", "Ti", "Ti", "Ti", "Ga", "Ga", "Sb", "Ga", "Ti", "Ti", "Ga", "Sb", "Ga", "Sb", "Sb", "Ga", "Sb", "Sb", "Ga", "Ga", "Sb", "Sb", "Ga", "Ga", "Sb", "Sb", "Ga", "Ga", "Sb", "Sb", "Ga", "Ga", "Sb", "Sb", "Ga", "Ga", "Sb", "Sb", "Ga", "Ga", "Sb", "Sb", "Ga", "Ga", "Sb", "Sb", "Ga", "Ga", "Ga", "Ga", "Sb", "Sb", "Sb", "Sb", "Ga", "Ti", "Ti", "Ti", "Al", "Al", "Al", "Ti", "Ti", "Ti", "Al", "Al", "Al", "Ti", "Ti", "Ti", "Al", "Al", "Al", "Ti", "Ti", "Ti", "Al", "Al", "Al", "Ti", "Ti", "Ti", "Al", "Al", "Al", "Ti", "Ti", "Ti"], "cartesian_positions_angstrom": [[0.07, 3.503, -17.118], [0.058, 11.651, -17.095], [0.076, 7.573, -17.099], [2.687, 7.571, -16.212], [-1.696, 5.575, -16.185], [-1.693, 9.58, -16.143], [0.972, 5.53, -15.434], [0.948, 9.615, -15.334], [0.948, 1.473, -15.235], [-0.717, 3.618, -14.426], [3.626, 5.492, -14.38], [-0.696, 7.46, -14.294], [-2.51, 5.439, -13.59], [1.895, 3.545, -13.541], [1.972, 7.615, -13.395], [0.009, 5.382, -12.599], [0.223, 9.694, -12.518], [-0.302, 2.684, -11.884], [4.231, 6.193, -11.812], [-1.904, 7.756, -11.675], [2.179, 8.966, -10.044], [0.029, 4.754, -9.888], [0.142, 10.73, -9.672], [2.21, 3.273, -9.587], [2.157, 7.722, -7.65], [-2.169, 7.691, -7.565], [0.003, 6.168, -7.575], [-0.015, 0.068, -7.537], [0.0, 10.731, -5.42], [0.0, 4.599, -5.42], [-2.168, 9.198, -5.42], [-2.168, 3.066, -5.42], [-2.168, 7.665, -3.252], [2.168, 7.665, -3.252], [0.0, 0.0, -3.252], [0.0, 6.132, -3.252], [0.0, 10.731, -1.084], [0.0, 4.599, -1.084], [-2.168, 9.198, -1.084], [-2.168, 3.066, -1.084], [-2.168, 7.665, 1.084], [2.168, 7.665, 1.084], [-4.336, 6.132, 1.084], [0.0, 6.132, 1.084], [0.0, 10.731, 3.252], [0.0, 4.599, 3.252], [2.168, 3.066, 3.252], [-2.168, 3.066, 3.252], [-2.168, 7.665, 5.42], [2.168, 7.665, 5.42], [-4.336, 6.132, 5.42], [0.0, 6.132, 5.42], [-0.02, 4.508, 7.55], [-0.008, 10.81, 7.582], [2.094, 9.206, 7.606], [-2.107, 9.188, 7.617], [0.029, 0.409, 9.492], [-0.169, 5.93, 9.755], [1.955, 7.589, 9.747], [-2.037, 7.834, 9.946], [0.128, 3.791, 11.543], [0.195, 11.237, 11.693], [0.443, 7.713, 11.994], [-1.64, 9.375, 12.481], [-1.542, 5.8, 12.511], [3.054, 7.648, 12.592], [1.249, 5.606, 13.503], [1.274, 9.623, 13.642], [-3.152, 7.576, 13.748], [-0.461, 3.588, 14.377], [-0.486, 7.602, 14.447], [3.806, 5.506, 14.457], [2.11, 3.492, 15.33], [2.151, 7.618, 15.334], [-2.232, 5.556, 15.336], [0.384, 9.636, 16.281], [0.379, 1.469, 16.311], [0.415, 5.569, 16.24], [-1.341, 7.596, 17.152], [3.0, 5.556, 17.149], [-1.33, 3.528, 17.124], [-3.069, 5.553, 18.061], [1.273, 3.515, 18.044], [1.288, 7.607, 18.054], [-0.464, 9.631, 18.959], [-0.458, 1.473, 18.955], [-0.459, 5.564, 18.94], [-2.199, 7.591, 19.85], [2.144, 5.556, 19.843], [-2.192, 3.525, 19.84], [0.414, 11.682, 20.768], [0.411, 3.523, 20.736], [0.418, 7.608, 20.751], [-1.333, 9.65, 21.647], [3.036, 7.595, 21.603], [-1.311, 5.561, 21.635]]}}], "notes_on_the_results": {"notes": ["at electron barriers under 0.20 eV the Fermi level is inside r²SCAN's own conduction band, whose electrons may hold the barrier up", "in 1 of its 4 cells the two crystals have mixed, so the interface isn't abrupt: the barrier there is that of the mixed layer found, and not of the contact's own crystal and face, and the interface energy includes the heat of that reaction, as far as this thin cell and short search let it go", "the search could add or remove atoms at the chemical potentials given, as if from a reservoir, and the interface energy includes what that gained; had the two crystals been their only source, with pure elements left over, the same cells would give 1.07 J/m², or less if those elements reacted in turn", "the calculated gap is 0.2 to 0.4 eV narrower than the measured one"]}, "run_times": ["structure search with the learned potential PET-MAD, 5 runs (96 to 206 atoms): 890 to 1,787 s each on 16 vCPUs (AMD EPYC).", "r²SCAN relaxation in our DFT code, 2 runs (185 to 189 atoms): 103 to 183 s each on 60 vCPUs (Intel Xeon).", "r²SCAN single point in our DFT code (185 atoms): 532 s on 60 vCPUs (Intel Xeon).", "r²SCAN relaxation in our DFT code, 2 runs (96 to 146 atoms): 180 to 306 s each on 16 vCPUs (AMD EPYC).", "r²SCAN single point in our DFT code, 2 runs (96 to 146 atoms): 150 to 162 s each on 16 vCPUs (AMD EPYC).", "r²SCAN single point in our DFT code (189 atoms): 225 s on 60 vCPUs (AMD EPYC)."]}